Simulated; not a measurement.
{"formula": "K2CaPu3O12", "space_group": "C2/m", "property": "effective masses", "method": {"name": "r²SCAN without spin–orbit coupling or phonons, as the bare bands' conductivity masses, averaged over each edge's carriers at 300 K", "program": "The DFT code and BoltzTraP2 26.3.1"}, "notes": ["A carrier's mass is the harmonic mean over directions.", "The distance to the next band is the least at one k-point, among the states within 0.1 eV of the edge.", "A density-of-states mass is that of one band with both spins which would hold as many carriers.", "The moments are held in their order, which a real crystal may have lost at 300 K. Another order, even of nearly the same energy, can halve or double a heavy mass.", "Values are capped at 50 mₑ. A heavier mass is only rough, and the interpolation's noise can make it far too light.", "In reality an actinide's 5f bands are much changed by spin–orbit coupling and by correlation, which are left out, so the figures for any edge that is made of them are only a rough guide.", "Coordinates of k are in the reciprocal axes of the conventional cell.", "The remaining notes are on the crystal's structure and ground state.", "A partly filled 5f shell has several states in r²SCAN, and a calculation can end in one that is up to 0.1 eV per atom above the lowest, with another gap and another ranking of the magnetic orders. An order of the 5f electrons can distort a crystal far more here than it really does: in our tests it strained a cubic one by 3.5%.", "r²SCAN puts the filled 5f levels of plutonium too high and the empty ones too low, so the real gap may be much wider than r²SCAN's, as it was by 1.5 to 2 eV in our tests of three dioxides.", "With spin–orbit coupling a gap in r²SCAN is usually too narrow, so it needn't be nearer the real one than the gap without.", "r²SCAN can choose the wrong magnetic order, or give one to a crystal that really has none."], "caution": "Some of these results are doubtful; see the notes after them.", "structure": {"cell": {"a": 11.644, "b": 7.833, "c": 7.179, "beta": 118.51}, "sites": [["K", "4i", 0.4095, 0, 0.6918], ["Ca", "2a", 0, 0, 0], ["Pu", "2c", 0, 0, 0.5], ["Pu", "4e", 0.25, 0.25, 0], ["O", "4i", 0.1576, 0, 0.5228], ["O", "4i", 0.3241, 0, 0.0073], ["O", "8j", 0.0624, 0.1828, 0.7723], ["O", "8j", 0.1967, 0.1854, 0.1904]], "relaxed_in": "r²SCAN", "starting_structure": "a calculated one from the Alexandria database"}, "values": {"electron_mass_mₑ": 6.2, "electron_masses_by_direction_mₑ": {"along b": 2.5, "at 11° from a": 16, "at 11° from the normal to the ab plane": "over 50"}, "electron_density_of_states_mass_mₑ": 7.7, "effective_density_of_conduction_states_at_300_K_per_cm3": 5.4e+20, "conduction_bottom_at": "zone-boundary point k = (1, 0, 0)", "distance_to_the_next_conduction_band_of_its_spin_eV": 0.0, "distance_to_the_conduction_bottom_of_the_other_spin_eV": 0.12, "hole_mass_mₑ": 43, "hole_masses_by_direction_mₑ": {"along b": 31, "at 12° from c": 33, "at 12° from the normal to the bc plane": "over 50"}, "hole_density_of_states_mass_mₑ": 13, "effective_density_of_valence_states_at_300_K_per_cm3": 1.2e+21, "valence_top_at": "near k = (0.51, 0, 0.09)", "distance_to_the_next_valence_band_of_its_spin_eV": 0.29, "distance_to_the_valence_top_of_the_other_spin_eV": 0.52}, "ground_state": {"method": "r²SCAN", "program": "dft", "energy_above_hull_meV_per_atom": 36, "magnetic_order": "ferromagnetic", "kind_of_order_is_decided_in_this_method": false}, "notes_on_the_results": {"notes": ["Electrons, whose edge lies at the zone-boundary point k = (1, 0, 0): 2.49 mₑ along b, 15.6 at 11° from a and 53 at 11° from the normal to the ab plane, with a harmonic mean of 6.19. Their density-of-states mass, that of one band with both spins which would hold as many carriers as all their valleys do, is 7.71 mₑ. Two bands of one spin meet at the edge, to within 5 meV. The other spin's edge lies about 0.12 eV higher.", "The valence band comes within 0.02 eV of its top at the zone-boundary point k = (1, 0, 0) too.", "Holes, whose edge lies at a point near k = (0.51, 0, 0.09): 31.0 mₑ along b, 33.0 at 12° from c and 130 at 12° from the normal to the bc plane, with a harmonic mean of 42.6. Their band comes within 0.02 eV of that edge at the zone-boundary point k = (1, 0, 0), where the gap counts as direct. Their density-of-states mass, that of one band with both spins which would hold as many carriers as all their valleys do, is 13.0 mₑ. At the edge's own wavevector, the next band of its spin lies 0.34 eV lower. Among the states within 0.1 eV of the edge, that vertical distance falls to about 0.29 eV. The other spin's edge lies about 0.52 eV lower.", "HSE06 puts the valence top at zone-boundary point k = (0, 0, 0.5), so the holes' masses may differ from these.", "The gap of these bands, 1.14 eV, is well under HSE06's, 2.60, so their edges may be other states than the real ones, or have other shapes.", "The remaining notes are on the crystal's structure and ground state.", "The crystal's relaxation began in space group R-3m with 18 atoms in the primitive cell, and didn't keep that symmetry.", "The ground state's moments on plutonium are the spins alone, without the orbital moments that spin–orbit coupling brings. The real moments on plutonium, and their order, may be quite different, or they may vanish.", "The magnetic order is undecided, since an order that lay near or below parallel spins in rougher runs has no final run on this structure."], "on_the_method": {"known_error": "We have no test on magnets or on bands as narrow as its electrons' and holes', whose masses depend strongly on the functional, and whose real carriers often hop as small polarons."}}, "run_times": {"this_property": ["r²SCAN single point with band energies, 6 runs (18 atoms, 144 k-points, spin-polarised): from 77 s (bands at 1 k-point) to 3.0 min (bands at 320 k-points) on 16 vCPUs (Intel Xeon), summing to 12 min.", "BoltzTraP2, band interpolation and Boltzmann transport (18 atoms, 10 bands, 540 irreducible k-points): 9 s on 4 vCPUs (AMD EPYC).", "Together these used 3.2 vCPU-hours."]}}